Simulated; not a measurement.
{"formula": "V6PtIn", "space_group": "Pm-3", "property": "relaxed structure and formation energy", "method": {"name": "r²SCAN", "program": "dft", "known_error": "On magnetic metals in our tests, it missed measured formation enthalpies by 0.08 eV per atom and volumes by 2% on average. Its competing phases and elements may have used any of our builds. Put on one zero, their energies agreed within 0.13 meV per atom in nine of ten, but about one magnetic run in fifty ended in another state."}, "notes": ["A learned potential took the relaxation's first steps, and DFT finished it. No distortion of lower symmetry was looked for, except any that an order of spins or orbitals brings, so the crystal may be unstable against one.", "The values with spin–orbit coupling rest on a further run, with no atom moved and the spins started along c. All the others leave it out.", "The hull is built from a list of measured and predicted phases of these elements, in the same method. Most of those were relaxed by a learned potential and then loosely by DFT, which in a few left the potential's cell as it was.", "In our tests the cohesive energies of 22 transition metals missed by 0.4 eV per atom on average, and a compound carries its elements' errors in proportion.", "The states at the Fermi level are averaged over about 0.1 eV.", "The formation energy is relative to bcc V, fcc Pt and tetragonal In.", "Our list of phases has no other structure of this formula, so none was compared.", "r²SCAN can give a metal moments that are too large, or that the real one lacks, and can choose the wrong order."], "caution": "Some of these results are doubtful; see the notes after them.", "values": {"formation_energy_eV_per_atom": -0.2, "energy_above_hull_meV_per_atom": 100, "cohesive_energy_eV_per_atom": 4.71, "band_gap_eV": 0.0, "states_at_fermi_level_per_eV_per_atom": 0.97, "unenhanced_sommerfeld_coefficient_mJ_per_K2_per_mol_of_atoms": 2.3, "density_g_per_cm3": 8.76, "volume_Å3_per_atom": 14.59, "magnetic_order": "antiferromagnetic", "kind_of_order_is_decided_in_this_method": true, "net_moment_μB_per_formula_unit": 0.0, "formation_energy_with_spin_orbit_eV_per_atom": -0.207, "band_gap_with_spin_orbit_eV": 0.0, "states_at_fermi_level_with_spin_orbit_per_eV_per_atom": 0.97, "dimensions_of_bonding": 3, "is_polar": false, "nearest_neighbours_Å": {"V–V": 2.35, "V–Pt": 2.71, "V–In": 2.75}, "neighbours": {"V": "10 V (1 at 2.35, 1 at 2.53 and 8 at 2.99 Å), 2 Pt at 2.71 Å and 2 In at 2.75 Å", "Pt": "12 V at 2.71 Å [distorted icosahedron]", "In": "12 V at 2.75 Å [icosahedron]"}, "lowest_mixture_of_other_formulas": [{"formula": "V13Pt3", "space_group": "Fm-3", "share_of_atoms": 0.54, "formation_energy_eV_per_atom": -0.419, "structure_is_from": "our own calculations"}, {"formula": "V11Pt", "space_group": "Immm", "share_of_atoms": 0.285, "formation_energy_eV_per_atom": -0.194, "structure_is_by_analogy": true}, {"formula": "V2In5", "space_group": "P4/mbm", "share_of_atoms": 0.175, "formation_energy_eV_per_atom": -0.106, "structure_is_by_analogy": true}], "energy_above_that_mixture_meV_per_atom": 100}, "structure": {"cell": {"a": 4.887}, "sites": [["V", "6f", 0.2407, 0, 0.5], ["Pt", "1a", 0, 0, 0], ["In", "1b", 0.5, 0.5, 0.5]], "relaxed_in": "r²SCAN", "before_relaxation": {"source": "a guess, made by putting other elements into a known structure and scaling its cell", "space_group": "Pm-3", "cell": {"a": 4.848}, "sites": [["V", "6f", 0.25, 0, 0.5], ["Pt", "1a", 0, 0, 0], ["In", "1b", 0.5, 0.5, 0.5]]}}, "notes_on_the_results": {"notes": ["In its magnetic order, a distortion strains the crystal by up to 0.6% and shifts atoms by up to 0.01 Å, which is averaged out in the structure that is given."]}, "run_times": {"relaxation_and_ground_state": ["The learned potential PET-OMat, first guess at the structure, which DFT may not use (8 atoms): 12 s on 4 vCPUs (AMD EPYC).", "r²SCAN single point, 11 runs (8 atoms): from 5 s (250 k-points, light settings) to 30 s (250 k-points, spin-polarised, light settings) on 4 vCPUs (AMD EPYC), summing to 2.8 min.", "r²SCAN single point, 4 runs (spin-polarised): from 9 s (16 atoms, 5×5×5 k-mesh, light settings) to 32 s (16 atoms, 216 k-points, light settings) on 16 vCPUs (AMD EPYC), summing to 72 s.", "r²SCAN relaxation, 5 runs (8 atoms, 432 k-points, spin-polarised): from 10 s (4 steps) to 25 s (6 steps) on 16 vCPUs (AMD EPYC), summing to 75 s.", "r²SCAN single point with band energies (8 atoms, 686 k-points, bands at 342 k-points, spin-polarised): 38 s on 16 vCPUs (AMD EPYC).", "r²SCAN single point with density of states (8 atoms, 175 k-points, 1,400-point k-mesh for the density of states, spin-polarised): 19 s on 16 vCPUs (AMD EPYC).", "r²SCAN+SOC single point with density of states (8 atoms, 175 k-points, 1,400-point k-mesh for the density of states): 3.0 min on 16 vCPUs (AMD EPYC).", "Together these used 1.9 vCPU-hours."]}}